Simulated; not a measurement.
{"formula": "CsPbCl3", "space_group": "Pnma", "property": "surface energy and band edges", "of": {"face": "(0 1 0)", "terminations": ["Cl, with Pb at 0.38 Å beneath it as cut", "CsCl, with Cl at 2.42 Å beneath it as cut"]}, "method": {"name": "r²SCAN+rVV10 on a slab, with HSE06 for the band edges that are marked so", "program": "dft", "known_error": "We haven't tested such a face's values against measurement."}, "notes": ["The cut breaks 9.7 Cs–Cl (3.48 to 3.79 Å) and 3.2 Pb–Cl (2.85 Å) bonds per nm², for the two new faces together.", "The slab's two sides differ, so its energy and stress are their means, and any pair of numbers is in the order of the terminations.", "The slab is bare and stoichiometric. A learned potential (PET-OMat) chose its cut and starting positions, from which r²SCAN+rVV10 relaxed it, with its middle held. A reconstruction may have been missed.", "The remaining notes are on the crystal's structure and ground state.", "Without spin–orbit coupling, the gap in r²SCAN+rVV10 of a halide of Tl or Pb is typically about 10% too narrow.", "With spin–orbit coupling a gap in r²SCAN+rVV10 is usually too narrow, so it needn't be nearer the real one than the gap without."], "values": {"mean_surface_energy_J_per_m2": 0.23, "ionisation_energy_eV": null, "electron_affinity_eV": null, "mean_tensile_surface_stress_averaged_over_directions_N_per_m": -0.1, "outer_atoms_move_out_from_slab_middle_A": [{"Cl": -0.6}, {"Cs": -0.28, "Cl": 0.03}]}, "structure": {"cell": {"a": 8.013, "b": 11.23, "c": 7.682}, "sites": [["Cs", "4c", 0.0592, 0.25, 0.4824], ["Pb", "4a", 0, 0, 0], ["Cl", "4c", 0.4925, 0.25, 0.5655], ["Cl", "8d", 0.2011, 0.5343, 0.6971]], "relaxed_in": "r²SCAN+rVV10", "starting_structure": "a calculated one from the Open Quantum Materials Database", "slab": {"atoms": 40, "thickness_A": 22.5, "surface_cell": {"a": 7.68, "b": 8.01, "gamma": 90.0}}}, "ground_state": {"method": "r²SCAN+rVV10", "program": "dft", "energy_above_hull_meV_per_atom": 10, "magnetic_order": "none"}, "notes_on_the_results": {"notes": ["Once relaxed, the slab seems to have an electric field inside, which tilts its levels from one face to the other. So its levels are unreliable, and aren't given as values.", "The values leave out spin–orbit coupling, which takes the crystal's gap from 2.73 to 1.59 eV, and can move both band edges."]}, "run_times": {"this_property": ["The learned potential PET-OMat, first guess at the structure, which DFT may not use (20 atoms): 12 s on 4 vCPUs (AMD EPYC).", "The learned potential PET-OMat, screening and relaxations of candidate slabs, 3 runs (at most 128 atoms): from 51 s (1 face) to 7.3 min (12 faces) on 16 vCPUs (AMD EPYC), summing to 9.9 min.", "r²SCAN+rVV10 relaxation in a fixed cell, 5 runs (cell with vacuum): from 35 s (20 atoms, 6 k-points, 5 steps) to 78 s (40 atoms, 6 k-points, 8 steps) on 16 vCPUs (Intel Xeon), summing to 4.4 min.", "r²SCAN+rVV10 single point, 5 runs (cell with vacuum): from 10 s (20 atoms, 9 k-points) to 40 s (40 atoms, 9 k-points) on 16 vCPUs (Intel Xeon), summing to 2.1 min.", "r²SCAN+rVV10 single point, 5 runs (20 atoms): from 18 s (18 k-points) to 49 s (9 k-points, cell with vacuum) on 4 vCPUs (Intel Xeon), summing to 2.7 min.", "r²SCAN+rVV10 single point with band energies (40 atoms, 9 k-points, bands at 16 k-points, cell with vacuum): 25 s on 16 vCPUs (AMD EPYC).", "r²SCAN+rVV10 single point with band energies (20 atoms, 18 k-points, bands at 1 k-point): 30 s on 4 vCPUs (Intel Xeon).", "HSE06 single point with band energies (20 atoms, 18 k-points, bands at 1 k-point): 41 s on 32 vCPUs (Intel Xeon).", "HSE06 single point (20 atoms, 4 k-points, cell with vacuum): 45 s on 16 vCPUs (Intel Xeon).", "Together these used 5.3 vCPU-hours.", "These runs were for 4 cuts of its faces together."]}}